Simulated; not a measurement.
{"formula": "Y4W2Ge3C3", "space_group": "C2/c", "property": "relaxed structure and formation energy", "method": {"name": "r²SCAN", "program": "dft", "known_error": "On alloys and other crystals with few anions or none in our tests, it missed measured formation enthalpies by 0.05 eV per atom and volumes by 1.5% on average. Its competing phases and elements may have used any of our builds. Put on one zero, their energies agreed within 0.13 meV per atom in nine of ten, but about one magnetic run in fifty ended in another state."}, "notes": ["A learned potential took the relaxation's first steps, and DFT finished it. No distortion of lower symmetry was looked for, except any that an order of spins or orbitals brings, so the crystal may be unstable against one.", "The values with spin–orbit coupling rest on a further run, with no atom moved. All the others leave it out.", "The hull is built from a list of measured and predicted phases of these elements, in the same method. Most of those were relaxed by a learned potential and then loosely by DFT, which in a few left the potential's cell as it was.", "In our tests the cohesive energies of 22 transition metals missed by 0.4 eV per atom on average, and a compound carries its elements' errors in proportion.", "The states at the Fermi level are averaged over about 0.1 eV.", "A label such as Y1 counts that element's sites, in the structure's order.", "The formation energy is relative to hcp Y (ferromagnetic in r²SCAN, unlike the real metal; the moments lower that metal by about 40 meV per Y atom), bcc W, diamond Ge and graphite.", "Our list of phases has no other structure of this formula, so none was compared."], "values": {"formation_energy_eV_per_atom": -0.556, "energy_above_hull_meV_per_atom": 94, "cohesive_energy_eV_per_atom": 6.13, "band_gap_eV": 0.0, "states_at_fermi_level_per_eV_per_atom": 0.37, "unenhanced_sommerfeld_coefficient_mJ_per_K2_per_mol_of_atoms": 0.87, "density_g_per_cm3": 7.9, "volume_Å3_per_atom": 17.11, "magnetic_order": "none", "formation_energy_with_spin_orbit_eV_per_atom": -0.549, "band_gap_with_spin_orbit_eV": 0.0, "states_at_fermi_level_with_spin_orbit_per_eV_per_atom": 0.35, "dimensions_of_bonding": 3, "is_polar": false, "nearest_neighbours_Å": {"W–C": 2.11, "Y–C": 2.45, "Ge–Ge": 2.56}, "neighbours": {"Y1 and Y2": "3 C at 2.45 to 2.51 Å, 3 Ge at 2.97 to 3.05 Å, 4 W at 3.12 to 3.58 Å and 5 Y at 3.33 to 3.55 Å", "W": "3 C (1 at 2.11, 1 at 2.12 and 1 at 2.13 Å), 3 Ge (1 at 2.78, 1 at 2.82 and 1 at 2.83 Å), 1 W at 2.93 Å and 8 Y at 3.12 to 3.58 Å", "Ge1 and Ge2": "2 Ge at 2.56 to 2.60 Å, 2 W at 2.78 to 2.83 Å and 4 Y at 2.97 to 3.05 Å", "C1": "2 W at 2.13 Å (180° apart) and 4 Y (2 at 2.45 and 2 at 2.47 Å) [CW₂Y₄ octahedron, angles 85 to 95°]", "C2": "2 W at 2.11 and 2.12 Å (88° apart) and 4 Y (2 at 2.45, 1 at 2.49 and 1 at 2.51 Å) [CW₂Y₄ octahedron, angles 85 to 103°]"}, "lowest_mixture_of_other_formulas": [{"formula": "WC", "space_group": "P-6m2", "share_of_atoms": 0.333, "formation_energy_eV_per_atom": -0.177, "structure_is_from": "the Materials Project"}, {"formula": "YGe", "space_group": "Cmcm", "share_of_atoms": 0.286, "formation_energy_eV_per_atom": -0.977, "structure_is_from": "the Materials Project"}, {"formula": "Y4Ge3", "space_group": "I-43d", "share_of_atoms": 0.25, "formation_energy_eV_per_atom": -1.013, "structure_is_by_analogy": true}, {"formula": "Y4C7", "space_group": "P2_1/c", "share_of_atoms": 0.131, "formation_energy_eV_per_atom": -0.451, "structure_is_from": "the Materials Project"}], "energy_above_that_mixture_meV_per_atom": 94}, "structure": {"cell": {"a": 10.192, "b": 5.958, "c": 13.965, "beta": 104.43}, "sites": [["Y", "8f", 0.1181, 0.0727, 0.1037], ["Y", "8f", 0.2088, 0.0907, 0.3959], ["W", "8f", 0.0661, 0.4097, 0.9262], ["Ge", "4e", 0, 0.831, 0.25], ["Ge", "8f", 0.1267, 0.4611, 0.2472], ["C", "4c", 0.25, 0.25, 0], ["C", "8f", 0.0741, 0.2773, 0.5]], "relaxed_in": "r²SCAN", "before_relaxation": {"source": "a calculated one from the Open Quantum Materials Database", "space_group": "C2/c", "cell": {"a": 10.19, "b": 5.973, "c": 14.077, "beta": 104.31}, "sites": [["Y", "8f", 0.1184, 0.0716, 0.1031], ["Y", "8f", 0.2092, 0.0883, 0.3961], ["W", "8f", 0.0657, 0.4105, 0.9257], ["Ge", "4e", 0, 0.8284, 0.25], ["Ge", "8f", 0.1282, 0.4513, 0.2471], ["C", "4c", 0.25, 0.25, 0], ["C", "8f", 0.0746, 0.277, 0.5]]}}, "notes_on_the_results": {"notes": ["Through its 3 C, each Y shares edges with 2 Y and 1 W, and corners with 5 Y (Y–C–Y 85 to 180°) and 4 W. Through its 3 C, W shares edges with 2 Y and 1 W, and corners with 8 Y and 1 W (W–C–W 180°). That count leaves out Ge.", "No lower state came from starting with parallel or opposed spins."]}, "run_times": {"relaxation_and_ground_state": ["The learned potential PET-MAD, first guess at the structure, which DFT may not use (24 atoms): 12 s on 4 vCPUs (Intel Xeon).", "r²SCAN single point (24 atoms, 24 k-points, spin-polarised): 46 s on 4 vCPUs (Intel Xeon).", "r²SCAN single point, 11 runs: from 12 s to 65 s (both of those: 24 atoms, 100 k-points, spin-polarised, light settings) on 16 vCPUs, summing to 6.5 min.", "r²SCAN relaxation (24 atoms, 96 k-points, 5 steps): 30 s on 16 vCPUs (Intel Xeon).", "r²SCAN single point with band energies (24 atoms, 120 k-points, bands at 169 k-points): 23 s on 16 vCPUs (AMD EPYC).", "r²SCAN single point with density of states (24 atoms, 50 k-points, 400-point k-mesh for the density of states): 23 s on 16 vCPUs (Intel Xeon).", "r²SCAN+SOC single point with density of states (24 atoms, 50 k-points, 400-point k-mesh for the density of states): 48 s on 16 vCPUs (AMD EPYC).", "Together these used 2.3 vCPU-hours."]}}